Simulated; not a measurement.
{"material": "A free film of polar orthorhombic (Pca2₁) Hf0.5Zr0.5O2 with (001) faces, 6 layers of cations thick, at its crystal's own lattice, with 1 × (O²⁻ added on the polarisation's positive face and O²⁻ taken off on its negative one) in the cell", "series": ["A free film of polar orthorhombic (Pca2₁) Hf0.5Zr0.5O2 with (001) faces, 6 layers of cations thick, at its crystal's own lattice. What changes is what cancels the polarisation's bound charge.", "A free film of a compound in the phase polar orthorhombic (Pca2₁) with (001) faces, 6 layers of cations thick, at its crystal's own lattice, with 1 × (O²⁻ added on the polarisation's positive face and O²⁻ taken off on its negative one) in the cell. What changes is the compound."], "method": "Plane-wave PAW DFT in VASP 6.6.1, with static nuclei and a 600 eV cutoff, on a neutral periodic film of Zr6Hf6O24 with 14 Å of vacuum and a dipole correction. It was cut from the crystal's r²SCAN+rVV10 structure (indexed on a cell of 5.249, 5.038 and 5.061 Å at 90.0°, 90.0° and 90.0°), with a face of 5.038 × 5.249 Å at 90.0°. Hf and Zr fill alternate planes, which cross the film. Energies are on a 2×2 k-mesh that is shifted off Γ. Levels are on a 2×2 one with Γ, which can miss a band's edge, and so are HSE06's energies, as differences from r²SCAN+rVV10's. One-shot HSE06 is HSE06's energy and levels on r²SCAN+rVV10's orbitals, without self-consistency. There is no vibrational energy, substrate or electrode. The learned potential PET-MAD, with an electrostatic term of ours, relaxed 738 arrangements of a face on 1 cut of the crystal, with the inside held, and then 57 whole films. It also relaxed 1 start made from the forms that like films take at another thickness or strain, in a smaller cell or in a like compound, or from its own with Hf and Zr exchanged. With steps from PET-MAD, r²SCAN+rVV10 relaxed 3 structures, and this is the lowest. The others ended +0.16 and +1.21 eV from it. One that only DFT keeps may have little or no barrier against leaving its phase. No larger cell was searched, and no other phase unless this film or a like one fell into it. Every atom was free, with no symmetry. The other functionals' values are single points on that structure and on its crystal's. By our own marks, a film keeps its phase if at most a twentieth of its middle layers' bonds break, as few are new, and as vectors they lie within 0.35 Å of the crystal's on average. A bond that moves by over 1.2 Å counts as broken.", "known_errors": ["We have no measured energy for this sort of ending.", "The crystals' ionisation energies in HSE06, one-shot or self-consistent, against 9 from photoemission on oxides and GaN: 7% off on average (our mark is 10%), and 3 are too large in size; the changes between them are 71% off (mark 50%), and 24 of 27 go the right way. This missed our marks.", "A search with twice the effort, from another seed, found a lower form, by over 0.02 J/m², in 3 of 34 films with an ending or moved ions that keep their phase. The largest gain was 0.09 J/m², or 8% of their mean surface energy.", "The records give the forms so found, but a film with no such start may have missed as much.", "In PBEsol, Quantum ESPRESSO's energies for each area differ from VASP's by 1.1% on average, in 82 of our bare films.", "On average over the 306 of our bare Hf0.5Zr0.5O2 films that had both, one-shot HSE06 differs from self-consistent HSE06 by 0.2% in the energy for each area, +0.05 eV (+0.6%) in the ionisation energy and +0.13 eV (+2.4%) in the gap."], "doubts": ["Some of these results are doubtful; see the notes after them."], "thickness_at_the_crystal's_density_nm": 1.52, "r²SCAN+rVV10_phase": "Of the 42 bonds that its middle has as cut, it has broken 6, and it has made 3 new. As vectors they lie 0.56 Å from the crystal's. The coordination there is 6.6. So it has left its phase, as it was cut. Of the compound's crystals that we calculated, each turned and strained to fit, the nearest to its middle is monoclinic (P2₁/c), with the atoms a root-mean-square 0.08 Å off, and the next is non-polar orthorhombic (Pbcn), at 0.38 Å.", "energies": {"about": "The film's energy over that of its crystal, for the area of its two faces, so it's their mean.", "excess_energy_J_per_m2": {"r²SCAN+rVV10": 1.779, "r²SCAN": 1.473, "PBEsol": 1.415, "LDA": 1.731, "one-shot HSE06": 1.312, "HSE06": 1.309, "spread_as_percent_of_the_main_value": 26}, "the_compound's_usual_phase": "monoclinic (P2₁/c)", "the_film's_energy_over_that_phase's_crystal_meV_per_cation": {"r²SCAN+rVV10": 528.8, "r²SCAN": 460.6, "PBEsol": 444.9, "LDA": 520.1, "one-shot HSE06": 427.6, "HSE06": 427.2}, "its_own_crystal's_part_of_that_meV_per_cation": {"r²SCAN+rVV10": 39.3, "r²SCAN": 55.3, "PBEsol": 55.8, "LDA": 43.9, "one-shot HSE06": 66.7, "HSE06": 67.1}, "energy_of_the_change_from_the_bare_film_eV": {"for": "each pair of charges", "r²SCAN+rVV10": 0.0, "r²SCAN": 0.0, "PBEsol": 0.0, "LDA": 0.0, "one-shot HSE06": 0.0, "HSE06": 0.0, "methods_agree_on_the_sign": "too close to tell"}}, "r²SCAN+rVV10_stress": {"about": "The film's stress beyond its crystal's, as the mean of its two faces. It's positive where a face would shrink, and x is along the cell's first axis.", "excess_stress_N_per_m": {"xx": 0.97, "yy": 4.56, "xy": 5.53}}, "r²SCAN+rVV10_polarisation": {"the_crystal's_bound_charge_by_formal_charges": "0.91 e on each face of the cell (55 μC/cm²), positive on the bottom", "opposite_charge_of_the_moved_ions_e": 2}, "levels_eV": {"the_top's_vacuum_over_the_bottom's": {"r²SCAN+rVV10": 0.0, "r²SCAN": 0.0, "PBEsol": 0.0, "LDA": 0.0, "HSE06": 0.0}, "about_the_edges": "Against the vacuum beside each face. The film's own edges are its last filled and first empty levels, wherever in the film they lie.", "the_film's_own_edges": {"r²SCAN+rVV10": {"top": {"ionisation_energy": 7.33, "electron_affinity": 3.22}, "bottom": {"ionisation_energy": 7.33, "electron_affinity": 3.22}, "gap": 4.11}, "one-shot HSE06": {"top": {"ionisation_energy": 8.1, "electron_affinity": 2.77}, "bottom": {"ionisation_energy": 8.09, "electron_affinity": 2.77}, "gap": 5.33}, "HSE06": {"top": {"ionisation_energy": 8.04, "electron_affinity": 2.83}, "bottom": {"ionisation_energy": 8.04, "electron_affinity": 2.83}, "gap": 5.21}}}, "r²SCAN+rVV10_structure": {"about": "Coordinations are Hoppe's effective ones, with their weighted bond lengths. An anion's charge is Bader's, with its hydrogens'. A face's anions are those down to 1.2 Å under its outer layer of cations.", "space_group_within_0.05_A": "P-1", "its_cut_leaves_two_like_faces": false, "the_crystal": {"coordination": 6.8, "bond_A": 2.139, "bader_charge_e": 2.67, "anions": ["4 O on 3 cations at 2.11 Å, -1.33 e", "4 O on 4 cations at 2.18 Å, -1.34 e"]}, "layers_of_cations_from_the_top": {"coordination": [4.9, 6.4, 6.6, 6.6, 6.4, 4.9], "bond_A": [2.062, 2.122, 2.128, 2.128, 2.122, 2.062], "bader_charge_e": [2.6, 2.66, 2.66, 2.66, 2.66, 2.6]}, "spacings_between_them_A": [2.638, 2.64, 2.62, 2.64, 2.639], "their_changes_from_the_crystal's_percent": [4.3, 4.3, 3.5, 4.3, 4.3], "each_face's_anions_and_any_foreign_ones_inside": {"top": ["2 O on 2 cations at 2.03 Å, -1.28 e", "1 O on 3 cations at 2.05 Å, -1.27 e", "1 O on 4 cations at 2.24 Å, -1.37 e"], "bottom": ["2 O on 2 cations at 2.03 Å, -1.28 e", "1 O on 3 cations at 2.05 Å, -1.27 e", "1 O on 4 cations at 2.24 Å, -1.37 e"]}, "cell_A": [[5.038, 0.0, 0.0], [-0.002, 5.249, 0.0], [0.0, 0.0, 29.3]], "fractional_positions": {"O": "0.7057 0.7959 0.7604; 0.1483 0.3063 0.7477; 0.2269 0.8004 0.7037; 0.6155 0.2452 0.6895; 0.6953 0.7335 0.6727; 0.0716 0.1686 0.6536; 0.1721 0.6739 0.6159; 0.5330 0.2417 0.5957; 0.6285 0.7627 0.5846; 0.9862 0.3304 0.5623; 0.0940 0.8332 0.5270; 0.4530 0.2559 0.5049; 0.5507 0.7458 0.4951; 0.9098 0.1684 0.4730; 0.0175 0.6712 0.4377; 0.3752 0.2390 0.4154; 0.4707 0.7600 0.4043; 0.8316 0.3277 0.3841; 0.9319 0.8329 0.3465; 0.3081 0.2678 0.3273; 0.3879 0.7561 0.3105; 0.7765 0.2010 0.2963; 0.8548 0.6951 0.2523; 0.2975 0.2052 0.2396", "Zr": "0.4655 0.5460 0.7298; 0.8440 0.4536 0.6285; 0.3234 0.5453 0.5515; 0.6805 0.4563 0.4485; 0.1599 0.5479 0.3715; 0.5376 0.4551 0.2702", "Hf": "0.9258 0.0319 0.7199; 0.4060 0.9547 0.6411; 0.7577 0.0426 0.5379; 0.2460 0.9590 0.4621; 0.5977 0.0469 0.3589; 0.0775 0.9693 0.2801"}}, "notes_on_the_results": {"doubts": ["This film has left the phase that it was cut from, so its values are those of what it became, and its energy for each area isn't that phase's surface energy. ", "The bare film leaves this phase, so the energy of the change from it includes that, and is only rough. "]}, "run_times": ["a crystal's r²SCAN+rVV10 relaxation in VASP, with steps from PET-MAD, 6 runs (12 to 24 atoms): 219 to 776 s each on 16 vCPUs (AMD EPYC, Intel Xeon).", "a search of the faces with the learned potential PET-MAD, 5 runs (36 atoms): 205 to 459 s each on 16 vCPUs (AMD EPYC, Intel Xeon).", "a film's r²SCAN+rVV10 relaxation in VASP, with steps from PET-MAD, 15 runs (36 atoms): 508 to 6,483 s each on 16 vCPUs (AMD EPYC, Intel Xeon).", "relaxations with the learned potential PET-MAD, 4 runs (36 atoms): 40 to 91 s each on 8 vCPUs (AMD EPYC).", "a film's single points in VASP, in r²SCAN+rVV10, r²SCAN, PBEsol and the LDA, with Bader's charges by critic2, 2 runs (36 atoms): 469 to 528 s each on 16 vCPUs (AMD EPYC, Intel Xeon).", "a film's one-shot HSE06 single point in VASP, after one in r²SCAN+rVV10, 2 runs (36 atoms): 390 to 462 s each on 16 vCPUs (Intel Xeon).", "a film's HSE06 single point in VASP, after one in r²SCAN+rVV10, 2 runs (36 atoms): 1,746 to 2,094 s each on 32 vCPUs (AMD EPYC, Intel Xeon).", "a crystal's single points in VASP, in r²SCAN+rVV10, r²SCAN, PBEsol and the LDA, with Bader's charges by critic2 (12 atoms): 192 s on 8 vCPUs (AMD EPYC).", "a crystal's one-shot HSE06 single point in VASP, after one in r²SCAN+rVV10, 3 runs (12 atoms): 125 to 210 s each on 8 vCPUs (AMD EPYC).", "a crystal's HSE06 single point in VASP, after one in r²SCAN+rVV10 (12 atoms): 576 s on 16 vCPUs (Intel Xeon).", "a crystal's single points in VASP, in r²SCAN+rVV10, r²SCAN, PBEsol and the LDA, with Bader's charges by critic2, 2 runs (12 atoms): 215 to 322 s each on 16 vCPUs (AMD EPYC).", "a crystal's HSE06 single point in VASP, after one in r²SCAN+rVV10, 2 runs (12 atoms): 929 to 1,308 s each on 32 vCPUs (AMD EPYC)."]}